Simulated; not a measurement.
{"formula": "Na2SrPbCl6", "space_group": "R3", "property": "band gap", "method": {"name": "HSE06, without phonons or spin–orbit coupling, but for the values that name the coupling", "program": "dft", "known_error": "In our tests on ten halides of Tl or Pb, HSE06 without spin–orbit coupling missed the measured gap by 0.3 eV on average, either way."}, "notes": ["The change that spin–orbit coupling makes to the gap is from HSE06 made self-consistent with it.", "In our tests on five halides of Tl or Pb, HSE06's gap with the coupling was 0.4 to 1.0 eV narrower than the measured one.", "Coordinates of k are in the reciprocal axes of the conventional cell."], "structure": {"cell": {"a": 7.16, "c": 18.782}, "sites": [["Na", "3a", 0, 0, 0], ["Na", "3a", 0, 0, 0.4998], ["Sr", "3a", 0, 0, 0.2036], ["Pb", "3a", 0, 0, 0.7036], ["Cl", "9b", 0.0208, 0.7122, 0.5989], ["Cl", "9b", 0.0259, 0.3113, 0.0979]], "relaxed_in": "r²SCAN+rVV10", "starting_structure": "a calculated one from the Alexandria database"}, "values": {"band_gap_eV": 5.3, "gap_type": "direct", "valence_top_at": "zone-boundary point k = (0, 0, 1.5)", "conduction_bottom_at": "zone-boundary point k = (0, 0, 1.5)", "least_direct_gap_eV": 5.3, "band_gap_with_spin_orbit_eV": 4.64, "least_direct_gap_with_spin_orbit_eV": 4.64}, "ground_state": {"method": "r²SCAN+rVV10", "program": "dft", "energy_above_hull_meV_per_atom": 50, "band_gap_eV": 4.67, "band_gap_with_spin_orbit_eV": 4.01, "magnetic_order": "none"}, "run_times": {"this_property": ["HSE06 single point with band energies, 2 runs (10 atoms): 16 s (25 k-points, bands at 4 k-points) and 20 s (16 k-points, bands at 3 k-points) on 16 vCPUs.", "HSE06+SOC single point with band energies (10 atoms, 16 k-points, bands at 3 k-points): 1.7 min on 16 vCPUs (AMD EPYC).", "Together these used 37 vCPU-minutes."]}}